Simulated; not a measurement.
{"formula": "CaNi2O4", "space_group": "C2/c", "property": "electronic permittivity and Born charges", "method": {"name": "HSE06 perturbation theory, with the ions held, on the structure from r²SCAN+U (U = 2.4 eV on Ni), in its magnetic order and averaged over that order's domains", "program": "dft", "known_error": "In our tests of HSE06 on 15 magnetic insulators, beside four in which it gave no value or didn't finish, the electronic permittivity was typically 6% from the measured one, and no crystal's mean error was much over 10%, except in two compounds of Eu, whose values were 20 and 51% too high."}, "notes": ["The indices and the reflectance, at normal incidence, hold well below the gap and above the vibrations, and the polarisability is by Clausius and Mossotti's relation. A single permittivity is a mean over directions, and the single index and the reflectance follow from the mean electronic permittivity. The principal indices are listed lowest first, and the birefringence is their spread.", "Tensors have x along a and y in the plane of a and b, and a Born tensor is that of the atom at its site's listed position, with a row for each direction of the field. An element's sites are numbered in the structure's order.", "The structure's stability wasn't tested in HSE06.", "The remaining notes are on the crystal's structure and ground state.", "In our tests on oxides, the gap in r²SCAN with a U missed measured ones by 0.5 eV on average, and was about as often too wide as too narrow.", "r²SCAN+U can choose the wrong magnetic order, or give one to a crystal that really has none."], "caution": "Some of these results are doubtful; see the notes after them.", "values": {"electronic_permittivity": 5.72, "refractive_index": 2.39, "principal_refractive_indices": [2.259, 2.365, 2.543], "birefringence": 0.283, "reflectance_below_the_gap": 0.168, "electronic_polarisability_Å3_per_formula_unit": 11.3, "electronic_permittivity_tensor": [[5.12, 0, 0.08], [0, 6.46, 0], [0.08, 0, 5.58]], "born_charges_e": [{"site": "Ca", "mean": 2.61, "tensor": [[2.68, 0, -0.15], [0, 2.63, 0], [0.02, 0, 2.5]]}, {"site": "Ni1", "mean": 2.54, "tensor": [[2.12, 1.12, -0.58], [0.76, 2.88, -1.35], [-0.38, -0.97, 2.63]]}, {"site": "Ni2", "mean": 2.57, "tensor": [[2.57, 0.74, 0.64], [1.03, 2.58, 1.19], [0.36, 1.36, 2.56]]}, {"site": "O1", "mean": -1.9, "tensor": [[-2.07, -0.38, 0], [-0.52, -2.14, 0], [-0.01, 0.28, -1.49]]}, {"site": "O2", "mean": -1.96, "tensor": [[-1.61, -0.11, 0.04], [-0.11, -1.9, -0.59], [0.02, -0.33, -2.36]]}]}, "structure": {"cell": {"a": 7.713, "b": 8.817, "c": 5.886, "beta": 129.21}, "sites": [["Ca", "4e", 0, 0.3872, 0.25], ["Ni", "4a", 0, 0, 0], ["Ni", "4c", 0.25, 0.25, 0], ["O", "8f", 0.0158, 0.2125, 0.0001], ["O", "8f", 0.2338, 0.0368, 0.9062]], "relaxed_in": "r²SCAN+U (U = 2.4 eV on Ni)", "starting_structure": "a calculated one from the Materials Project"}, "ground_state": {"method": "r²SCAN+U", "program": "dft", "energy_above_hull_meV_per_atom": 83, "magnetic_order": "antiferromagnetic"}, "notes_on_the_results": {"notes": ["Where the gap without exact exchange is narrow or closed, as it is here, HSE06's electronic permittivity can be far off.", "The remaining notes are on the crystal's structure and ground state.", "The crystal's relaxation began in space group P-1 with 14 atoms in the primitive cell, and ended within 0.03 Å of the higher symmetry of space group C2/c.", "Another structure of this formula, one from the Materials Project in space group Pnma, lies 74 meV per atom below the crystal."]}, "run_times": {"this_property": ["HSE06 single point (14 atoms, 4×4×4 k-mesh, spin-polarised): 16 min on 16 vCPUs (Intel Xeon).", "HSE06 DFPT permittivity and Born charges with their ground state (14 atoms, 4×4×4 k-mesh, further k-points of its own for the field's response, spin-polarised): 8.5 min on 32 vCPUs (Intel Xeon).", "Together these used 8.7 vCPU-hours."]}}